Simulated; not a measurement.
{"formula": "Y3HfSb4", "space_group": "P2/c", "property": "Bader charges", "method": {"name": "r²SCAN+rVV10, with Bader's analysis of the density", "program": "our DFT code", "known_error": "In our tests on over 100 crystals, our DFT code's and VASP's mean charges of an element differed by 0.01 e in the median, and by about 0.3 e at most, in perchlorates, where our DFT code's match a calculation with all the electrons."}, "notes": ["Sites are numbered by element in the order of the structure's list, and are given only where an element's atoms differ by 0.05 e or more.", "A Bader charge is not an oxidation state: in a salt it's usually smaller, and in an alloy it also counts how the atoms share the space.", "Our own script averages the atoms' charges, and gives any maximum of the density on a bond between two like atoms of a non-metal or metalloid to those atoms.", "Electrons between the atoms, as in an electride, count as an atom's unless the density has a maximum there.", "The values leave out spin–orbit coupling."], "values": {"mean_charges_e": {"Y": 1.7, "Hf": 1.63, "Sb": -1.68}, "charges_of_unlike_sites_e": {"Sb1": -1.71, "Sb2": -1.65}, "mean_basin_volumes_Å3": {"Y": 16.6, "Hf": 16.7, "Sb": 39.1}}, "structure": {"cell": {"a": 7.44, "b": 8.578, "c": 7.418, "beta": 109.54}, "sites": [["Y", "2e", 0, 0.125, 0.25], ["Y", "2e", 0, 0.6254, 0.25], ["Y", "2f", 0.5, 0.3746, 0.25], ["Hf", "2f", 0.5, 0.8745, 0.25], ["Sb", "4g", 0.2563, 0.3679, 0.5069], ["Sb", "4g", 0.2632, 0.1179, 0.9997]], "relaxed_in": "r²SCAN+rVV10", "starting_structure": "a calculated one from the Alexandria database"}, "ground_state": {"method": "r²SCAN+rVV10", "program": "our DFT code", "energy_above_hull_meV_per_atom": 46, "magnetic_order": "none"}, "run_times": {"this_property": ["Our DFT code, r²SCAN+rVV10 single point with Bader charges (16 atoms, 192 k-points): 35 s on 16 vCPUs (AMD EPYC)."]}}